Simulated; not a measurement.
{"material": "amorphous LuPrO₃ on monolayer WS₂", "family": "amorphous insulators on monolayer channels", "design": {"channel": "WS2", "host": "Lu", "guest": "Pr", "share": 0.5, "nitrogen": 0}, "what": "one periodic stack of amorphous LuPrO₃ and monolayer WS₂, with two interfaces", "formula": "Lu21Pr21W12H8O67S24", "method": "A stack is periodic, with one perfect trigonal prismatic sheet of 12 formula units between the two faces of a film of the insulator. The film was melted and quenched alone by the learned potential PET-MAD, with every mass set to 25 u, and four hydrogens on each face, which extra anions balance (two H₂O in an oxide). Restraints kept it within 21 Å, the anions apart, and each hydrogen on an anion near its face. That potential, with D3's dispersion, laid the sheet on the film and set the stack's height. Then r²SCAN+rVV10 relaxed its atoms for up to about eight steps at Γ, and r²SCAN at one other k-point lined up the sheet and the film's middle by the potentials at their atoms. The insulator's edges are medians over 6 cells of the glass alone, which PET-MAD quenched and r²SCAN relaxed. They are from PBE0 with 1/ε∞ of exact exchange, in one snapshot of PET-MAD's zero-point and 300 K vibrations. The sheet is cut from the 2H crystal, as r²SCAN+rVV10 relaxes that. Its edges are the free sheet's in HSE06, each moved as spin–orbit coupling moves r²SCAN's. The code is our DFT code, but for the crystal, the spin–orbit shifts and the glass's ε∞, which are VASP's.", "check_against_measurements": {"summary": "This method failed its check, against 20 barriers for holes by photoemission on MoS₂ and WS₂ of one or more layers. A change of insulator was 1.31 eV off (root mean square), where 0.5 was allowed and predicting no change gives 1.28. The values were 1.0 eV off, and the worst, one each of TiO₂ and ZnO, 2.5 eV. Three changes of channel on silica were 0.95 eV off, against 0.57. Six conduction edges by internal photoemission were from 0.4 eV too low to 1.4 eV too high. These figures are from before hydrogen was tethered to the anions in the melt. The channel's gap, which the barrier for electrons subtracts, is unchecked, as are the density, the permittivity and the bonds.", "properties": {}}, "known_limit": "Where our DFT code holds a lanthanide's 4f shell in the core, it uses pslibrary's PAW files with an added f projector. That projector was set by agreement with VASP, so a repeat in VASP isn't wholly independent.", "caveats": ["The barriers rest on the dipoles of the film's faces, which the potential and the assumed amount of hydrogen set, and the standard errors leave that out. The potential feels no long-range field, and nothing keeps a film unpolarised. So a stack's barriers are for the film's middle, between faces whose own can differ by 2 eV. An insulator that is grown on a sheet may meet it quite differently, and its screening of the sheet's gap isn't included.", "A stack has a gap if r²SCAN gives it over 0.3 eV at its one k-point. The others are averaged in, and the mean is unsound if they are the majority.", "The learned potential treated Pr as La. DFT has Pr with its 4f shell in the core, so the edges leave out any 4f levels.", "By our own rule, a cell is partly crystallised if its cations' strongest Bragg peak is over half a perfect crystal's. Glassy ones have 0.15 to 0.4 of it, and some lie between.", "The hybrid's gaps of these glasses can miss those of real films by about 2 eV either way. Silica's is 9.9 eV against a measured 8.9 (Afanas'ev and Stesmans, 2000).", "The quick quench leaves defects in some films, such as molecules of water, or silicon with under four anions."], "this_stack": {"electron_barrier_ev": 3.418, "hole_barrier_ev": -0.211, "r2scan_gap_at_one_k_point_ev": 0.769}, "mean_of_all_stacks": {"electron_barrier_ev": 3.296, "hole_barrier_ev": -0.086, "percent_with_a_gap": 100.0}, "partly_crystallised": false, "strongest_bragg_peak_of_the_cations": 0.446, "closest_pair_across_without_hydrogen": {"atoms": "S–O", "angstrom": 2.76}, "hydrogens_on_no_anion": 0, "oxygens_with_two_or_more_hydrogens": 0, "quench_ps": 15.0, "structure_from_learned_potential": {"lattice_angstrom": [[10.97, 0.0, 0.0], [-5.485, 9.5, 0.0], [0.0, 0.0, 24.721]], "sites_fractional": [["W", 0.1557, 0.6614, 0.0473], ["S", 0.8245, 0.3287, 0.9846], ["S", 0.8212, 0.3284, 0.112], ["W", 0.3199, 0.992, 0.0454], ["S", 0.9884, 0.6608, 0.9843], ["S", 0.9896, 0.6621, 0.1109], ["W", 0.1554, 0.16, 0.0472], ["S", 0.8216, 0.8293, 0.9845], ["S", 0.822, 0.8257, 0.1115], ["W", 0.3211, 0.4933, 0.0468], ["S", 0.9857, 0.1614, 0.9867], ["S", 0.9907, 0.1617, 0.1121], ["W", 0.4877, 0.8269, 0.0474], ["S", 0.1539, 0.4933, 0.9843], ["S", 0.1571, 0.4961, 0.111], ["W", 0.4886, 0.3286, 0.0458], ["S", 0.1527, 0.9929, 0.9828], ["S", 0.1572, 0.9952, 0.1104], ["W", 0.6561, 0.6606, 0.0472], ["S", 0.3206, 0.327, 0.983], ["S", 0.3226, 0.3271, 0.1096], ["W", 0.8233, 0.9937, 0.0497], ["S", 0.4894, 0.6606, 0.984], ["S", 0.4879, 0.6594, 0.1093], ["W", 0.6577, 0.1645, 0.0476], ["S", 0.3227, 0.8261, 0.9831], ["S", 0.3226, 0.829, 0.11], ["W", 0.8227, 0.4945, 0.0478], ["S", 0.4906, 0.1613, 0.9827], ["S", 0.4855, 0.1598, 0.1065], ["W", 0.9887, 0.8279, 0.0475], ["S", 0.6574, 0.4949, 0.9836], ["S", 0.6536, 0.4926, 0.1104], ["W", 0.9888, 0.329, 0.049], ["S", 0.6595, 0.9979, 0.9874], ["S", 0.6541, 0.9956, 0.1106], ["O", 0.8016, 0.9795, 0.466], ["Lu", 0.4635, 0.8722, 0.7392], ["O", 0.5661, 0.6999, 0.4777], ["O", 0.9239, 0.1938, 0.7766], ["Lu", 0.7398, 0.4098, 0.6593], ["O", 0.2487, 0.8176, 0.6146], ["Pr", 0.5605, 0.3289, 0.8499], ["O", 0.7797, 0.2882, 0.2881], ["Pr", 0.0834, 0.4939, 0.4234], ["Lu", 0.6925, 0.8417, 0.3987], ["Lu", 0.3923, 0.4805, 0.4913], ["O", 0.3125, 0.0665, 0.8374], ["O", 0.0031, 0.5276, 0.237], ["Lu", 0.0076, 0.3556, 0.6911], ["Pr", 0.6, 0.7126, 0.8317], ["O", 0.0856, 0.1441, 0.8744], ["Pr", 0.7184, 0.7083, 0.6546], ["Pr", 0.4345, 0.8306, 0.4797], ["O", 0.9391, 0.2713, 0.3771], ["O", 0.781, 0.2402, 0.6872], ["Pr", 0.3825, 0.0399, 0.5746], ["Lu", 0.3856, 0.7234, 0.6079], ["Pr", 0.799, 0.0813, 0.8724], ["Pr", 0.7427, 0.5263, 0.4], ["O", 0.3898, 0.6679, 0.7797], ["O", 0.546, 0.006, 0.2961], ["O", 0.5277, 0.6864, 0.3444], ["O", 0.5217, 0.9263, 0.5662], ["Pr", 0.1167, 0.8617, 0.4133], ["O", 0.4974, 0.4455, 0.4195], ["O", 0.2355, 0.2055, 0.3085], ["O", 0.2507, 0.73, 0.4191], ["Pr", 0.3548, 0.1657, 0.7305], ["O", 0.557, 0.2882, 0.3433], ["Lu", 0.4605, 0.3798, 0.6], ["Lu", 0.1023, 0.4376, 0.572], ["O", 0.0875, 0.0461, 0.7674], ["O", 0.0119, 0.516, 0.7426], ["O", 0.9691, 0.2355, 0.6151], ["Lu", 0.715, 0.1956, 0.7685], ["O", 0.2216, 0.3909, 0.4387], ["O", 0.6981, 0.5195, 0.5906], ["Pr", 0.7293, 0.0648, 0.243], ["O", 0.4502, 0.3156, 0.5187], ["O", 0.8488, 0.5881, 0.4855], ["O", 0.8737, 0.6385, 0.6893], ["O", 0.5157, 0.4851, 0.2685], ["O", 0.8576, 0.958, 0.6639], ["O", 0.8507, 0.9039, 0.838], ["O", 0.5047, 0.0845, 0.7379], ["Pr", 0.0194, 0.1603, 0.4755], ["O", 0.5574, 0.93, 0.4023], ["Lu", 0.0929, 0.6738, 0.6705], ["O", 0.9973, 0.9788, 0.5426], ["O", 0.175, 0.3094, 0.7111], ["O", 0.2241, 0.3274, 0.5613], ["O", 0.9883, 0.6139, 0.3659], ["O", 0.1403, 0.4475, 0.8411], ["O", 0.0693, 0.9032, 0.3124], ["O", 0.9513, 0.4788, 0.6228], ["O", 0.6967, 0.3832, 0.7691], ["O", 0.0263, 0.7299, 0.8226], ["O", 0.2035, 0.5222, 0.3309], ["O", 0.6232, 0.8158, 0.2178], ["O", 0.5675, 0.8767, 0.8819], ["O", 0.3748, 0.345, 0.7923], ["Pr", 0.6862, 0.1647, 0.372], ["O", 0.7858, 0.9246, 0.3195], ["O", 0.4783, 0.581, 0.6188], ["Pr", 0.3872, 0.5109, 0.7116], ["Lu", 0.6594, 0.7027, 0.2799], ["Pr", 0.4203, 0.2038, 0.4348], ["O", 0.5243, 0.2082, 0.2218], ["Lu", 0.1451, 0.2673, 0.7984], ["Lu", 0.8569, 0.9707, 0.7518], ["Pr", 0.8003, 0.773, 0.5083], ["O", 0.6828, 0.5602, 0.8461], ["O", 0.6693, 0.2956, 0.4495], ["Lu", 0.007, 0.6944, 0.2883], ["Lu", 0.0704, 0.941, 0.8403], ["O", 0.6678, 0.9673, 0.7812], ["Pr", 0.0857, 0.1135, 0.6186], ["O", 0.9532, 0.3678, 0.5075], ["O", 0.0998, 0.0688, 0.4114], ["O", 0.8357, 0.7648, 0.4158], ["O", 0.2907, 0.6095, 0.5313], ["O", 0.3159, 0.1615, 0.6359], ["Lu", 0.0189, 0.0653, 0.3279], ["Pr", 0.7205, 0.073, 0.6198], ["O", 0.2409, 0.7956, 0.7363], ["Lu", 0.001, 0.3683, 0.296], ["Lu", 0.7668, 0.3938, 0.527], ["Lu", 0.6474, 0.3892, 0.271], ["Lu", 0.1589, 0.6425, 0.7981], ["Lu", 0.8292, 0.6052, 0.7769], ["O", 0.6909, 0.2059, 0.855], ["O", 0.7893, 0.61, 0.291], ["Pr", 0.3578, 0.4311, 0.3422], ["O", 0.5455, 0.8358, 0.6696], ["O", 0.9667, 0.1791, 0.2646], ["O", 0.323, 0.9873, 0.4872], ["O", 0.2109, 0.5505, 0.6556], ["Pr", 0.3299, 0.07, 0.2865], ["Pr", 0.3796, 0.7901, 0.336], ["O", 0.7158, 0.7239, 0.7486], ["O", 0.3294, 0.9956, 0.3705], ["O", 0.2351, 0.8146, 0.2584], ["O", 0.5297, 0.4016, 0.6843], ["O", 0.6378, 0.2359, 0.5932], ["H", 0.0328, 0.5335, 0.2001], ["H", 0.4973, 0.217, 0.1856], ["H", 0.5659, 0.7667, 0.187], ["H", 0.2556, 0.7802, 0.2259], ["H", 0.5094, 0.8621, 0.913], ["H", 0.1657, 0.4581, 0.8789], ["H", 0.142, 0.1902, 0.9057], ["H", 0.3559, 0.0099, 0.843]]}, "structure_after_r2scan": {"lattice_angstrom": [[10.97, 0.0, 0.0], [-5.485, 9.5, 0.0], [0.0, 0.0, 24.721]], "sites_fractional": [["W", 0.1233, 0.6881, 0.0467], ["S", 0.79, 0.3563, 0.9836], ["S", 0.789, 0.356, 0.1118], ["W", 0.2899, 0.0208, 0.0454], ["S", 0.9562, 0.6873, 0.9831], ["S", 0.9572, 0.6888, 0.1106], ["W", 0.1235, 0.1873, 0.0467], ["S", 0.7908, 0.8555, 0.9832], ["S", 0.7916, 0.8544, 0.11], ["W", 0.288, 0.5199, 0.0468], ["S", 0.9558, 0.1899, 0.9847], ["S", 0.957, 0.1883, 0.1108], ["W", 0.4564, 0.8551, 0.0467], ["S", 0.1215, 0.5207, 0.9834], ["S", 0.1234, 0.5222, 0.1107], ["W", 0.4562, 0.3556, 0.0459], ["S", 0.1229, 0.0197, 0.983], ["S", 0.1245, 0.0211, 0.11], ["W", 0.6235, 0.6886, 0.0466], ["S", 0.2889, 0.3546, 0.9826], ["S", 0.2896, 0.3537, 0.1102], ["W", 0.7894, 0.021, 0.0475], ["S", 0.4544, 0.6865, 0.9837], ["S", 0.4549, 0.6868, 0.1094], ["W", 0.6242, 0.1907, 0.0474], ["S", 0.29, 0.8535, 0.9824], ["S", 0.2899, 0.8557, 0.1099], ["W", 0.7897, 0.5219, 0.0473], ["S", 0.4585, 0.1895, 0.9821], ["S", 0.4539, 0.1878, 0.1081], ["W", 0.9569, 0.8546, 0.0466], ["S", 0.6242, 0.5224, 0.983], ["S", 0.622, 0.5213, 0.1104], ["W", 0.9552, 0.3561, 0.0478], ["S", 0.6237, 0.0249, 0.9849], ["S", 0.623, 0.0225, 0.1112], ["O", 0.8203, 0.9721, 0.4634], ["Lu", 0.4673, 0.8677, 0.7433], ["O", 0.5822, 0.6949, 0.4766], ["O", 0.9281, 0.1771, 0.7789], ["Lu", 0.7442, 0.3984, 0.658], ["O", 0.2554, 0.8139, 0.6161], ["Pr", 0.5611, 0.3088, 0.8445], ["O", 0.7872, 0.2703, 0.2824], ["Pr", 0.0908, 0.4812, 0.4245], ["Lu", 0.7061, 0.8317, 0.398], ["Lu", 0.407, 0.4748, 0.488], ["O", 0.3148, 0.0619, 0.8473], ["O", 0.015, 0.5186, 0.2363], ["Lu", 0.012, 0.3466, 0.6894], ["Pr", 0.6131, 0.7068, 0.8301], ["O", 0.0816, 0.1284, 0.8742], ["Pr", 0.7244, 0.6947, 0.6525], ["Pr", 0.4462, 0.8222, 0.4796], ["O", 0.9425, 0.2651, 0.3765], ["O", 0.7811, 0.2258, 0.6887], ["Pr", 0.3925, 0.035, 0.572], ["Lu", 0.3942, 0.7222, 0.6092], ["Pr", 0.823, 0.0736, 0.8691], ["Pr", 0.7522, 0.5142, 0.4003], ["O", 0.3999, 0.6655, 0.7839], ["O", 0.5516, 0.9946, 0.2937], ["O", 0.5398, 0.6785, 0.3419], ["O", 0.528, 0.9203, 0.5651], ["Pr", 0.1316, 0.8473, 0.4168], ["O", 0.5075, 0.4403, 0.4166], ["O", 0.2574, 0.1939, 0.3131], ["O", 0.2601, 0.7177, 0.4205], ["Pr", 0.3635, 0.1655, 0.7268], ["O", 0.5715, 0.2785, 0.3438], ["Lu", 0.4575, 0.3706, 0.5992], ["Lu", 0.1139, 0.4312, 0.5714], ["O", 0.0979, 0.0355, 0.7631], ["O", 0.0115, 0.5013, 0.7437], ["O", 0.9732, 0.2258, 0.6138], ["Lu", 0.7237, 0.1873, 0.771], ["O", 0.2321, 0.3801, 0.4375], ["O", 0.7017, 0.5117, 0.59], ["Pr", 0.7507, 0.0415, 0.2499], ["O", 0.4546, 0.3057, 0.5178], ["O", 0.8631, 0.5786, 0.4854], ["O", 0.8791, 0.6278, 0.6893], ["O", 0.5263, 0.4746, 0.2652], ["O", 0.8621, 0.945, 0.6617], ["O", 0.8633, 0.8877, 0.8343], ["O", 0.4988, 0.0764, 0.7586], ["Pr", 0.0386, 0.1522, 0.4773], ["O", 0.5725, 0.9208, 0.4021], ["Lu", 0.0988, 0.6664, 0.6703], ["O", 0.012, 0.9725, 0.5424], ["O", 0.1794, 0.2999, 0.7104], ["O", 0.2321, 0.319, 0.5631], ["O", 0.9952, 0.5972, 0.368], ["O", 0.1536, 0.4349, 0.84], ["O", 0.0889, 0.8915, 0.3161], ["O", 0.9579, 0.4681, 0.6238], ["O", 0.7013, 0.3721, 0.7678], ["O", 0.0292, 0.7154, 0.8232], ["O", 0.2144, 0.5143, 0.3295], ["O", 0.6426, 0.8032, 0.2131], ["O", 0.6109, 0.8649, 0.8967], ["O", 0.3792, 0.3353, 0.7913], ["Pr", 0.6923, 0.1544, 0.3723], ["O", 0.8016, 0.9153, 0.317], ["O", 0.4849, 0.5782, 0.6239], ["Pr", 0.392, 0.5066, 0.7129], ["Lu", 0.6699, 0.6872, 0.2785], ["Pr", 0.4205, 0.1921, 0.4315], ["O", 0.5077, 0.2115, 0.2178], ["Lu", 0.1514, 0.2535, 0.796], ["Lu", 0.86, 0.9565, 0.7492], ["Pr", 0.8171, 0.7657, 0.506], ["O", 0.6838, 0.5456, 0.847], ["O", 0.6772, 0.2861, 0.4489], ["Lu", 0.0183, 0.6813, 0.2919], ["Lu", 0.0798, 0.9285, 0.8359], ["O", 0.6734, 0.9545, 0.7857], ["Pr", 0.0895, 0.1028, 0.6187], ["O", 0.9663, 0.3622, 0.5069], ["O", 0.1296, 0.0654, 0.415], ["O", 0.8544, 0.759, 0.4144], ["O", 0.3064, 0.6043, 0.5322], ["O", 0.3208, 0.1515, 0.6343], ["Lu", 0.0429, 0.0556, 0.3317], ["Pr", 0.7252, 0.0625, 0.6199], ["O", 0.2433, 0.7832, 0.7379], ["Lu", 0.0104, 0.3566, 0.2965], ["Lu", 0.7761, 0.383, 0.5255], ["Lu", 0.6591, 0.3732, 0.2708], ["Lu", 0.1593, 0.6274, 0.7981], ["Lu", 0.8316, 0.5929, 0.7766], ["O", 0.7069, 0.1999, 0.8583], ["O", 0.7998, 0.5951, 0.2917], ["Pr", 0.3689, 0.4251, 0.3408], ["O", 0.5529, 0.8477, 0.6713], ["O", 0.9928, 0.1719, 0.2676], ["O", 0.3283, 0.9741, 0.4858], ["O", 0.2181, 0.5461, 0.6572], ["Pr", 0.3471, 0.0524, 0.2891], ["Pr", 0.3889, 0.7778, 0.3389], ["O", 0.7151, 0.7107, 0.7468], ["O", 0.3514, 0.9852, 0.3736], ["O", 0.247, 0.8006, 0.2602], ["O", 0.5304, 0.3905, 0.6844], ["O", 0.6426, 0.2263, 0.5933], ["H", 0.1005, 0.5625, 0.2155], ["H", 0.4575, 0.2538, 0.2018], ["H", 0.5619, 0.749, 0.1903], ["H", 0.2875, 0.7832, 0.2286], ["H", 0.5384, 0.8886, 0.8903], ["H", 0.2271, 0.4692, 0.8669], ["H", 0.1436, 0.185, 0.9028], ["H", 0.3638, 0.0177, 0.831]]}, "definitions": "The barrier for holes is the channel's valence edge less the insulator's, and that for electrons is the insulator's conduction edge less the channel's. By our own rule, the glass's valence edge passes over one filled level for every 20 anions, which in oxides usually puts it 0.2 to 0.7 eV under the highest, and with nitrogen can put it further. Its conduction edge passes over up to as many empty levels that are spread over fewer than ten atoms.", "run_times": ["r²SCAN and HSE06 on the channel in our DFT code, 2 runs (3 to 12 atoms): 22 to 28 s each on 16 vCPUs (AMD EPYC, Intel Xeon).", "melt, quench and vibrations of the glass with PET-MAD, 6 runs (95 atoms): 1,451 to 1,990 s each on 4 vCPUs (AMD EPYC).", "r²SCAN relaxation of the glass in our DFT code, 6 runs (95 atoms): 149 to 1,392 s each on 16 vCPUs (AMD EPYC, Intel Xeon).", "levels of the glass in our DFT code, once with HSE06 and twice with dielectric-dependent PBE0, 6 runs (95 atoms): 384 to 648 s each on 16 vCPUs (AMD EPYC).", "melt and quench of the film with PET-MAD, 16 runs (117 atoms): 1,520 to 2,003 s each on 4 vCPUs (AMD EPYC).", "relaxation of the sheet on the film with PET-MAD and D3, 16 runs (153 atoms): 268 to 1,030 s each on 4 vCPUs (AMD EPYC, Intel Xeon).", "r²SCAN+rVV10 relaxation of the stack in our DFT code, 15 runs (153 atoms): 112 to 202 s each on 16 vCPUs (AMD EPYC).", "r²SCAN+rVV10 relaxation of the stack in our DFT code, with no result as it stopped with an error, 2 runs: 18 s each on 16 vCPUs (AMD EPYC)."]}